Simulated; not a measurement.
{"formula": "Rb3Ca2BiO6", "space_group": "C2/m", "property": "band gap", "method": {"name": "HSE06, without phonons or spin–orbit coupling, but for the values that name the coupling", "program": "dft", "known_error": "In our tests on 150 semiconductors to which it gave 1 to 4 eV, HSE06 missed the measured gap by 0.3 eV on average, and was up to about 1 eV too narrow in ionic ones."}, "notes": ["HSE06's band edges were sought on its k-mesh, at points where the ground state's bands lie at or near their edges, and where its own levels pointed to a narrower gap. So a place that symmetry doesn't fix is usually taken from those bands, and is only rough.", "The change that spin–orbit coupling makes to the gap is from HSE06 made self-consistent with it.", "Coordinates of k are in the reciprocal axes of the conventional cell."], "structure": {"cell": {"a": 6.015, "b": 10.414, "c": 6.765, "beta": 107.23}, "sites": [["Rb", "2a", 0, 0, 0], ["Rb", "4g", 0, 0.3283, 0], ["Ca", "4h", 0, 0.1664, 0.5], ["Bi", "2d", 0, 0.5, 0.5], ["O", "4i", 0.2586, 0, 0.6822], ["O", "8j", 0.2116, 0.3486, 0.6793]], "relaxed_in": "r²SCAN", "starting_structure": "a calculated one from the Alexandria database"}, "values": {"band_gap_eV": 3.21, "gap_type": "indirect", "valence_top_at": "near k = (0.17, 1, 0.29)", "conduction_bottom_at": "Γ", "least_direct_gap_eV": 3.34, "least_direct_gap_at": "Γ", "band_gap_with_spin_orbit_eV": 3.24, "least_direct_gap_with_spin_orbit_eV": 3.36}, "ground_state": {"method": "r²SCAN", "program": "dft", "energy_above_hull_meV_per_atom": 0, "band_gap_eV": 2.23, "band_gap_with_spin_orbit_eV": 2.26, "magnetic_order": "none"}, "run_times": {"this_property": ["HSE06 single point with band energies, 2 runs (12 atoms): 7 s (3×3×3 k-mesh, bands at 1 k-point) and 11 s (48 k-points, bands at 6 k-points) on 16 vCPUs (AMD EPYC).", "HSE06+SOC single point with band energies (12 atoms, 3×3×3 k-mesh, bands at 1 k-point): 75 s on 16 vCPUs (Intel Xeon).", "Together these used 25 vCPU-minutes."]}}